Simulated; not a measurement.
{"formula": "La2CdO2Se2", "space_group": "P4_2/nmc", "property": "band gap", "method": {"name": "HSE06, without phonons or spin–orbit coupling, but for the values that name the coupling", "program": "dft", "known_error": "In our tests on 150 semiconductors to which it gave 1 to 4 eV, HSE06 missed the measured gap by 0.3 eV on average, and was up to about 1 eV too narrow in ionic ones."}, "notes": ["The change that spin–orbit coupling makes to the gap is from HSE06 made self-consistent with it.", "In our tests on 16 gaps under 4 eV, HSE06 with the coupling was 0.2 eV narrower than measured on average, and it can be 1 eV narrower in an ionic crystal."], "structure": {"origin_choice": 2, "cell": {"a": 4.079, "c": 18.747}, "sites": [["La", "4d", 0.25, 0.25, 0.0654], ["Cd", "2a", 0.75, 0.25, 0.75], ["O", "4c", 0.75, 0.25, 0.5011], ["Se", "4d", 0.25, 0.25, 0.3422]], "relaxed_in": "r²SCAN", "starting_structure": "a calculated one from the Materials Project"}, "values": {"band_gap_eV": 3.03, "gap_type": "direct", "valence_top_at": "Γ", "conduction_bottom_at": "Γ", "least_direct_gap_eV": 3.03, "band_gap_with_spin_orbit_eV": 2.89, "least_direct_gap_with_spin_orbit_eV": 2.89}, "measured": ["Measured: band gap 3.3 eV (tetragonal, approximate)."], "ground_state": {"method": "r²SCAN", "program": "dft", "energy_above_hull_meV_per_atom": 0, "band_gap_eV": 2.57, "magnetic_order": "none"}, "run_times": {"this_property": ["HSE06 single point with band energies, 2 runs (14 atoms): 17 s (25 k-points, bands at 4 k-points) and 26 s (36 k-points, bands at 3 k-points) on 16 vCPUs (AMD EPYC).", "r²SCAN+SOC single point with band energies (14 atoms, 32 k-points, with a search for the band edges over many further k-points): 14 s on 16 vCPUs (AMD EPYC).", "HSE06+SOC single point (14 atoms, 25 k-points): 67 s on 16 vCPUs (AMD EPYC).", "Together these used 33 vCPU-minutes."]}}